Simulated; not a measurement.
{"formula": "Cs2AgHCl6", "space_group": "P4_2/mnm", "property": "Bader charges", "method": {"name": "r²SCAN+rVV10, with Bader's analysis of the density", "program": "our DFT code", "known_error": "In our tests on over 100 crystals, our DFT code's and VASP's mean charges of an element differed by 0.01 e in the median, and by about 0.3 e at most, in perchlorates, where our DFT code's match a calculation with all the electrons."}, "notes": ["Sites are numbered by element in the order of the structure's list, and are given only where an element's atoms differ by 0.05 e or more.", "A Bader charge is not an oxidation state: in a salt it's usually smaller, and in an alloy it also counts how the atoms share the space.", "Our own script averages the atoms' charges, and gives any maximum of the density on a bond between two like atoms of a non-metal or metalloid to those atoms.", "The remaining notes are on the crystal's structure and ground state.", "The gap of a halide in r²SCAN+rVV10 is typically 25 to 35% too narrow, by our tests."], "values": {"mean_charges_e": {"Cs": 0.88, "Ag": 0.89, "H": 0.42, "Cl": -0.51}, "charges_of_unlike_sites_e": {"Cl1": -0.48, "Cl2": -0.46, "Cl3": -0.59}, "mean_basin_volumes_Å3": {"Cs": 37.8, "Ag": 17.6, "H": 2.5, "Cl": 30.2}}, "structure": {"cell": {"a": 7.221, "c": 10.633}, "sites": [["Cs", "4d", 0, 0.5, 0.25], ["Ag", "2a", 0, 0, 0], ["H", "2b", 0, 0, 0.5], ["Cl", "4e", 0, 0, 0.2174], ["Cl", "4f", 0.2243, 0.2243, 0], ["Cl", "4g", 0.3449, 0.6551, 0]], "relaxed_in": "r²SCAN+rVV10", "starting_structure": "a calculated one from the Alexandria database"}, "ground_state": {"method": "r²SCAN+rVV10", "program": "our DFT code", "energy_above_hull_meV_per_atom": 32, "magnetic_order": "none"}, "notes_on_the_results": {"notes": ["The remaining notes are on the crystal's structure and ground state.", "The crystal's relaxation began in space group P2_1/c with 20 atoms in the primitive cell, and ended within 0.03 Å of the higher symmetry of space group P4_2/mnm."]}, "run_times": {"this_property": ["Our DFT code, r²SCAN+rVV10 single point with Bader charges (20 atoms, 72 k-points): 14 s on 16 vCPUs (Intel Xeon)."]}}